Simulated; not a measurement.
{"property": "core-level binding energies and their shifts (XPS)", "surface": "bare TiN(100)", "species": "Ta(NMe2)5 (pentakis(dimethylamido)tantalum), adsorbed whole. Its Ta is bonded to 1 N of the surface; 3 of its N are each bonded to 1 Ti of the surface; 1 of its H is bonded to 1 Ti of the surface.", "structure_from": "r²SCAN+rVV10 in our DFT code relaxed it, after a search with a learned potential. It's the lowest structure found in which the adsorbate stays whole, and its reactions, which may lead lower, weren't searched for. In that functional it lies at -1.99 eV from the clean slab and the free adsorbate.", "series": ["Core levels after adsorption of compounds of Ta on bare TiN(100), changing the ligands", "Core levels after adsorption of Ta(NMe2)5 on the metals, nitrides and oxides that meet in selective deposition, changing the surface"], "slab": "The slab was cut from the bulk crystal, with 4 atomic layers. The lowest 2 are held at the bulk's places. Here its cell has 52 Ti, 57 N, Ta, 10 C and 30 H in all, on 1.16 nm², which makes 0.86 of the added species per nm².", "definition": "A binding energy is the energy that takes one electron out of that atom's core shell, with the other electrons relaxed and the nuclei held, as in the main line of an X-ray photoelectron spectrum (XPS). It counts from the Fermi level. For a shift from a gas, the clean face's work function is added. A shift is this line less the other, so that a positive one is a higher binding energy. Its initial-state part is the change in the depth of the shell's Kohn–Sham level without a hole, and its final-state part is the rest, which is negative where the hole is better screened. Satellites, multiplets and vibrations are left out.", "method": "Plane-wave PAW DFT in VASP 6.6.1, in r²SCAN, RPBE and PBEsol, all on that one structure, with a cutoff of 450 eV, real-space projectors, Gaussian smearing of 0.15 eV, a Γ-centred 3×3 mesh, and the Coulomb kernel cut off across the vacuum. The PAW files are Ti_sv, N_GW, Ta_pv, C and H. Each energy is the difference of two self-consistent total energies, with and without the hole (ΔSCF). The hole is spherical and has no spin, and the rest of the core is frozen. The runs have no spin. The electron goes to the Fermi level. Our own classical correction, for a charge and its mirror image with the calculated dipole, takes out the repulsion of the hole's periodic images. Charges are Bader's, from critic2, and count the hole's own. They're only a rough guide to a shift, since a hole makes its atom's basin swell, and the border between two atoms of one element moves easily. So a species' gain of Bader electrons overstates what the hole draws from the slab, most of all where its atom is bonded to the surface. A bond here is a distance within about 0.4 Å of the sum of two covalent radii.", "scale": "The calculation gives only differences, so each functional is made to match one measured line of each element, which no shift depends on: Ta 4f7/2 at 21.6 eV from the Fermi level in tantalum (as given by the X-Ray Data Booklet); N 1s at 405.52 eV in NH3 gas (as given by Jana and Herbert, 2023); C 1s at 290.84 eV in CH4 gas (as given by Wang and Chong, 2025); Ti 2p3/2 at 453.8 eV from the Fermi level in titanium (as given by the X-Ray Data Booklet).", "known_errors": "Our lab check was on faces of metals, clean and with atoms or small molecules. r²SCAN missed 19 measured shifts of the substrate's own top atoms by 0.07 eV on average, or 20% of their mean size (RPBE by 0.06 eV and PBEsol by 0.06 eV), and by 0.1 at most, and had the right sign in 15 of the 15 of 0.2 eV or more. It missed 34 binding energies by 0.20 eV on average, or 0.05% (RPBE by 0.26 eV and PBEsol by 0.27 eV), and by 0.7 at most. In a change of those from one species or surface to another it missed by 0.29 eV, or 23% of the changes' mean size. That met our own marks. It had no case like this one, with such a species on this sort of substrate, so these values' errors may be larger. A transition metal's own line in a compound is less sure: r²SCAN missed 6 measured shifts of Ti, Cr, Fe and Co between gases by 0.45 eV on average, or 18% (HSE06 by 0.30 eV). The scale of Ta and Ti is set in a metallic crystal, and carries over to other materials less well. On such scales r²SCAN's binding energies of gases were off from measurements by -0.1 to +0.1 eV for Sn, -1.2 to -0.3 eV for Ti, -1.1 to -0.3 eV for Cr, +0.3 to +0.4 eV for Fe and +0.2 to +0.9 eV for Co (at most 0.3%), and no other element was tested. A distance between such a line and another element's has that error too, and shifts between like compounds should be surer. On the molecules by which we chose the PAW files, r²SCAN's shifts differed on average from those of all-electron PySCF, whose whole core relaxes, by 0.19 eV for Ta (6%; 3 molecules; 0.07 eV in the final-state part alone), 0.04 eV for N (1%; 8 molecules; 0.02 eV in the final-state part alone), 0.05 eV for C (1%; 10 molecules; 0.03 eV in the final-state part alone) and 0.09 eV for Ti (3%; 3 molecules; 0.10 eV in the final-state part alone). In tests on Al, Cu or Ru, a line moved by 0.02 eV on average and 0.07 at most with the holes twice as far apart, at the same coverage (6 holes, in PBEsol); by 0.01 eV on average and 0.02 at most with a finer k-mesh (6 holes, in PBEsol); by 0.04 eV on average and 0.14 at most with a cutoff of 600 eV and exact projectors (6 holes, in r²SCAN). At the top of a tall species the holes' distance moved one by 0.11 eV. No thicker slab of a metal was tested. No shift of a surface species from a free molecule was checked against measurements, and such a one also has the error of the face's vacuum level. The lines are for this coverage, and include the field of the species in the other cells. In three PBEsol tests outside metals, a quarter of the coverage moved a line by 0.14 to 0.37 eV, or 14 to 27% of the species' change to the vacuum level. A line also depends on its structure: bonds 0.02 Å shorter moved one molecule's Hf 4f by 0.22 eV.", "substrate": {"about": "Its own lines are of a hole in a supercell of 128 atoms of the bulk crystal, at the slab's calculated lattice. The scales' crystals have lattices of their own, so even a pure metal's line can differ a little from the one that sets its scale.", "binding_energy_eV": {"Ti 2p3/2": {"r²SCAN": 454.73, "RPBE": 454.75, "PBEsol": 454.76}, "N 1s": {"r²SCAN": 397.22, "RPBE": 397.22, "PBEsol": 397.43}}, "clean_face's_work_function_eV": {"r²SCAN": 2.71, "RPBE": 2.63, "PBEsol": 2.91}, "work_function_with_the_species_in_r²SCAN_eV": 2.57}, "lines": [{"line": "Ta 4f7/2", "atom": "Ta1", "which_is": "Ta in Ta(NMe2)5, bonded to 5 N, and to N of the surface", "atoms_like_it_with_itself": 1, "bond_lengths_ang": {"N": [2.05, 2.06, 2.27, 2.34, 2.37], "surface N": [2.22]}, "height_over_the_clean_face's_outermost_heavy_atom_ang": 2.4, "binding_energy_eV": {"r²SCAN": 24.44, "RPBE": 24.21, "PBEsol": 24.14}, "shifts": [{"from": "free Ta(NMe2)5's Ta bonded to 5 N", "eV": {"r²SCAN": -2.23, "RPBE": -2.17, "PBEsol": -1.85}, "initial-state_part_in_r²SCAN_eV": 0.67, "final-state_part_in_r²SCAN_eV": -2.9}], "in_r²SCAN": {"bader_charge_without_and_with_the_hole_e": [2.36, 1.87], "species'_gain_of_bader_electrons_with_the_hole": 1.2, "correction_for_the_hole's_images_already_included_eV": 0.0}}, {"line": "N 1s", "atom": "N2", "which_is": "N in Ta(NMe2)5, bonded to 2 C and Ta, and to Ti of the surface", "atoms_like_it_with_itself": 3, "bond_lengths_ang": {"C": [1.47, 1.47], "Ta": [2.27], "surface Ti": [2.28]}, "height_over_the_clean_face's_outermost_heavy_atom_ang": 2.3, "binding_energy_eV": {"r²SCAN": 398.93, "RPBE": 398.86, "PBEsol": 398.98}, "shifts": [{"from": "the substrate's own line", "eV": {"r²SCAN": 1.71, "RPBE": 1.64, "PBEsol": 1.55}, "initial-state_part_in_r²SCAN_eV": 0.66, "final-state_part_in_r²SCAN_eV": 1.05}, {"from": "free Ta(NMe2)5's N bonded to 2 C and Ta (the mean of 5 such atoms, at 402.88 eV in r²SCAN, which lie from 402.74 to 403.32)", "eV": {"RPBE": -1.35, "PBEsol": -1.17}, "initial-state_part_in_r²SCAN_eV": 0.59, "final-state_part_in_r²SCAN_eV": -1.83}], "in_r²SCAN": {"bader_charge_without_and_with_the_hole_e": [-1.27, -1.21], "species'_gain_of_bader_electrons_with_the_hole": 0.67, "range_of_the_like_atoms'_initial-state_shifts_from_this_one_eV": [-0.06, 0.04], "correction_for_the_hole's_images_already_included_eV": -0.01}}, {"line": "C 1s", "atom": "C3", "which_is": "C in Ta(NMe2)5, bonded to 3 H and N", "atoms_like_it_with_itself": 10, "bond_lengths_ang": {"H": [1.08, 1.1, 1.11], "N": [1.47]}, "height_over_the_clean_face's_outermost_heavy_atom_ang": 2.7, "doubt": "With a hole in every cell the work function is under 2 eV, so the species probably draws too many electrons. In one such test, putting the holes twice as far apart cut those by 30%, and the line by 0.11 eV.", "binding_energy_eV": {"r²SCAN": 286.17, "RPBE": 286.06, "PBEsol": 286.0}, "shifts": [{"from": "free Ta(NMe2)5's C bonded to 3 H and N", "eV": {"r²SCAN": -1.79, "RPBE": -1.9, "PBEsol": -1.75}, "initial-state_part_in_r²SCAN_eV": 0.14, "final-state_part_in_r²SCAN_eV": -1.93}], "in_r²SCAN": {"bader_charge_without_and_with_the_hole_e": [0.3, -0.79], "species'_gain_of_bader_electrons_with_the_hole": 0.63, "range_of_the_like_atoms'_initial-state_shifts_from_this_one_eV": [-0.17, 0.43], "correction_for_the_hole's_images_already_included_eV": -0.02}}, {"line": "N 1s", "atom": "N4", "which_is": "N in Ta(NMe2)5, bonded to 2 C and Ta", "atoms_like_it_with_itself": 1, "bond_lengths_ang": {"C": [1.44, 1.44], "Ta": [2.06]}, "height_over_the_clean_face's_outermost_heavy_atom_ang": 4.4, "doubt": "With a hole in every cell the work function is under 2 eV, so the species probably draws too many electrons. In one such test, putting the holes twice as far apart cut those by 30%, and the line by 0.11 eV. The hole draws much of an electron from the slab, although it lies over 4 Å above the surface. That state may be weak in a spectrum, whose main line would then lie higher.", "binding_energy_eV": {"r²SCAN": 398.37, "RPBE": 398.34, "PBEsol": 398.49}, "shifts": [{"from": "the substrate's own line", "eV": {"r²SCAN": 1.15, "RPBE": 1.13, "PBEsol": 1.05}, "initial-state_part_in_r²SCAN_eV": -0.03, "final-state_part_in_r²SCAN_eV": 1.18}, {"from": "free Ta(NMe2)5's N bonded to 2 C and Ta (the mean of 5 such atoms, at 402.88 eV in r²SCAN, which lie from 402.74 to 403.32)", "eV": {"RPBE": -1.86, "PBEsol": -1.66}, "initial-state_part_in_r²SCAN_eV": -0.1, "final-state_part_in_r²SCAN_eV": -1.7}], "in_r²SCAN": {"bader_charge_without_and_with_the_hole_e": [-1.18], "species'_gain_of_bader_electrons_with_the_hole": 0.83, "correction_for_the_hole's_images_already_included_eV": -0.09}}, {"line": "N 1s", "atom": "N5", "which_is": "N in Ta(NMe2)5, bonded to 2 C and Ta", "atoms_like_it_with_itself": 1, "bond_lengths_ang": {"C": [1.44, 1.46], "Ta": [2.05]}, "height_over_the_clean_face's_outermost_heavy_atom_ang": 3.3, "doubt": "With a hole in every cell the work function is under 2 eV, so the species probably draws too many electrons. In one such test, putting the holes twice as far apart cut those by 30%, and the line by 0.11 eV.", "binding_energy_eV": {"r²SCAN": 398.67, "RPBE": 398.62, "PBEsol": 398.75}, "shifts": [{"from": "the substrate's own line", "eV": {"r²SCAN": 1.45, "RPBE": 1.4, "PBEsol": 1.32}, "initial-state_part_in_r²SCAN_eV": 0.55, "final-state_part_in_r²SCAN_eV": 0.9}, {"from": "free Ta(NMe2)5's N bonded to 2 C and Ta (the mean of 5 such atoms, at 402.88 eV in r²SCAN, which lie from 402.74 to 403.32)", "eV": {"r²SCAN": -1.5, "RPBE": -1.59, "PBEsol": -1.4}, "initial-state_part_in_r²SCAN_eV": 0.48, "final-state_part_in_r²SCAN_eV": -1.98}], "in_r²SCAN": {"bader_charge_without_and_with_the_hole_e": [-1.22, -1.18], "species'_gain_of_bader_electrons_with_the_hole": 0.8, "correction_for_the_hole's_images_already_included_eV": -0.03}}, {"line": "Ti 2p3/2", "atom": "Ti6", "which_is": "surface Ti bonded to 5 N, and to N of the species", "atoms_like_it_with_itself": 3, "bond_lengths_ang": {"N": [2.11, 2.12, 2.14, 2.14, 2.16], "species N": [2.28]}, "height_over_the_clean_face's_outermost_heavy_atom_ang": 0.0, "binding_energy_eV": {"r²SCAN": 454.92, "RPBE": 454.9, "PBEsol": 454.9}, "shifts": [{"from": "the substrate's own line", "eV": {"r²SCAN": 0.19, "RPBE": 0.15, "PBEsol": 0.14}, "initial-state_part_in_r²SCAN_eV": 0.24, "final-state_part_in_r²SCAN_eV": -0.05}], "in_r²SCAN": {"bader_charge_without_and_with_the_hole_e": [1.85, 1.48], "range_of_the_like_atoms'_initial-state_shifts_from_this_one_eV": [-0.15, 0.04], "correction_for_the_hole's_images_already_included_eV": 0.0}}, {"line": "N 1s", "atom": "N7", "which_is": "surface N bonded to 5 Ti, and to Ta of the species", "atoms_like_it_with_itself": 1, "bond_lengths_ang": {"Ti": [2.14, 2.14, 2.16, 2.18, 2.2], "species Ta": [2.22]}, "height_over_the_clean_face's_outermost_heavy_atom_ang": 0.2, "binding_energy_eV": {"r²SCAN": 397.63, "RPBE": 397.59, "PBEsol": 397.79}, "shifts": [{"from": "the substrate's own line", "eV": {"r²SCAN": 0.41, "RPBE": 0.38, "PBEsol": 0.35}, "initial-state_part_in_r²SCAN_eV": 0.42, "final-state_part_in_r²SCAN_eV": -0.01}], "in_r²SCAN": {"bader_charge_without_and_with_the_hole_e": [-1.91, -1.58], "correction_for_the_hole's_images_already_included_eV": 0.0}}, {"line": "Ti 2p3/2", "atom": "Ti8", "which_is": "surface Ti bonded to 5 N and H", "atoms_like_it_with_itself": 1, "bond_lengths_ang": {"N": [2.02, 2.07, 2.12, 2.13, 2.2], "H": [2.15]}, "height_over_the_clean_face's_outermost_heavy_atom_ang": -0.1, "binding_energy_eV": {"r²SCAN": 454.74, "RPBE": 454.74, "PBEsol": 454.74}, "shifts": [{"from": "the substrate's own line", "eV": {"r²SCAN": 0.01, "RPBE": -0.02, "PBEsol": -0.02}, "initial-state_part_in_r²SCAN_eV": 0.05, "final-state_part_in_r²SCAN_eV": -0.04}], "in_r²SCAN": {"bader_charge_without_and_with_the_hole_e": [1.77, 1.39], "correction_for_the_hole's_images_already_included_eV": 0.0}}], "agreement_of_the_functionals": {"shifts_whose_sign_they_agree_on": 10, "shifts_whose_sign_they_disagree_on": 0, "other_shifts_within_0.1_eV_of_zero_in_one_or_more": 1, "their_mean_span": "0.15 eV, or 12% of the shifts' mean size"}, "clean_face's_top_atoms'_binding_energies_in_r²SCAN_eV": ["N bonded to 5 Ti, 0.0 Å deep: 396.83", "Ti bonded to 5 N, 0.2 Å deep: 454.80", "N bonded to 6 Ti, 2.2 Å deep: 397.44", "Ti bonded to 6 N, 2.2 Å deep: 454.55"], "structure": {"about": "In Å, with z along the outward normal. The atoms with lines are numbered, and the rest of the species and the slab's nearest atoms follow.", "cell_ang": [[10.77, 0.0, 0.0], [0.0, 10.77, 0.0], [0.0, 0.0, 23.0]], "atoms": ["Ta1 0.00 0.00 0.00", "N2 -2.26 -0.22 -0.12", "C3 -3.09 0.91 0.31", "N4 0.33 -0.56 1.95", "N5 -0.43 1.82 0.84", "Ti6 -2.12 -0.20 -2.40", "N7 -0.03 0.22 -2.21", "Ti8 -0.46 2.35 -2.55", "C -3.01 -1.38 0.36", "H -4.03 -1.38 -0.06", "H -2.54 -2.32 0.10", "H -3.13 -1.35 1.45", "H -3.24 0.90 1.39", "H -4.10 0.81 -0.13", "H -2.68 1.86 0.01", "C 1.50 -2.68 0.37", "N 0.23 -2.31 -0.27", "C -0.59 -3.50 0.00", "H 1.36 -2.99 1.41", "H 2.20 -1.87 0.36", "H 1.95 -3.55 -0.16", "H -1.55 -3.48 -0.53", "H -0.82 -3.63 1.06", "H -0.04 -4.40 -0.31", "C -0.45 3.12 0.25", "C -0.96 1.99 2.20", "H 0.16 3.17 -0.66", "H 0.00 3.88 0.92", "H -1.47 3.49 0.02", "H -0.23 2.54 2.82", "H -1.19 1.05 2.67", "H -1.87 2.60 2.18", "C -0.44 -1.55 2.67", "C 1.26 0.04 2.88", "H -1.18 -2.03 2.03", "H -0.99 -1.07 3.50", "H 0.19 -2.33 3.13", "H 2.03 -0.68 3.20", "H 1.76 0.90 2.43", "H 0.75 0.38 3.79", "C 2.58 2.04 0.30", "N 2.27 0.68 -0.17", "C 3.45 -0.09 0.26", "H 1.82 2.75 0.05", "H 2.75 2.07 1.39", "H 3.53 2.38 -0.15", "H 4.36 0.48 0.07", "H 3.43 -0.32 1.33", "H 3.54 -1.04 -0.28", "N -0.44 2.28 -4.56", "N -0.86 4.39 -2.50", "N -4.19 -0.60 -2.48", "N -2.52 1.91 -2.47", "N -1.71 -2.27 -2.50", "N 1.63 2.73 -2.48", "Ti 2.06 0.64 -2.38", "Ti -0.03 0.21 -4.37", "N -2.09 -0.18 -4.55", "Ti 0.39 -1.91 -2.42", "Ti -1.28 -4.35 -2.62", "N 0.82 6.82 -2.54", "N 2.47 9.32 -2.46", "Ti -6.24 -1.02 -2.60", "Ti 3.70 3.14 -2.60", "Ti -4.58 1.48 -2.60", "Ti 2.89 7.26 -2.61", "N -6.64 1.07 -2.49", "Ti 1.23 4.80 -2.64", "Ti -3.77 -2.68 -2.61", "Ti -0.86 4.36 -4.62", "N -3.35 -4.74 -2.44", "Ti -2.49 1.86 -4.60", "Ti 1.63 2.67 -4.60"]}, "run_times": ["the ground state of a slab in VASP, in PBEsol and then RPBE and then r²SCAN (150 atoms): 3,112 s on 16 vCPUs (AMD EPYC).", "a core hole of a slab in VASP, in PBEsol and then RPBE and then r²SCAN, 8 runs (150 atoms): 3,262 to 6,431 s each on 16 vCPUs (AMD EPYC, Intel Xeon)."]}